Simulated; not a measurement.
{"formula": "Co(OH)2", "space_group": "C2/m", "property": "Bader charges", "method": {"name": "r²SCAN+U+rVV10 (U = 2.3 eV on Co), with Bader's analysis of the density", "program": "our DFT code", "known_error": "In our tests on over 100 crystals, our DFT code's and VASP's mean charges of an element differed by 0.01 e in the median, and by about 0.3 e at most, in perchlorates, where our DFT code's match a calculation with all the electrons."}, "notes": ["A Bader charge is not an oxidation state: in a salt it's usually smaller, and in an alloy it also counts how the atoms share the space.", "Our own script averages the atoms' charges, and gives any maximum of the density on a bond between two like atoms of a non-metal or metalloid to those atoms.", "The remaining notes are on the crystal's structure and ground state.", "In our tests on oxides, the gap in r²SCAN with a U missed measured ones by 0.5 eV on average, and was about as often too wide as too narrow.", "r²SCAN+U+rVV10 can choose the wrong magnetic order, or give one to a crystal that really has none.", "With a U, an order of the d orbitals can distort a crystal far more than it really does."], "structure": {"cell": {"a": 5.503, "b": 3.165, "c": 4.53, "beta": 91.09}, "sites": [["Co", "2a", 0, 0, 0], ["O", "4i", 0.3349, 0, 0.7691], ["H", "4i", 0.3355, 0, 0.5563]], "relaxed_in": "r²SCAN+U+rVV10 (U = 2.3 eV on Co)", "starting_structure": "a calculated one from the Materials Project"}, "values": {"mean_charges_e": {"Co": 1.43, "O": -1.29, "H": 0.57}, "mean_basin_volumes_Å3": {"Co": 9.4, "O": 13.1, "H": 1.9}}, "ground_state": {"method": "r²SCAN+U+rVV10", "program": "our DFT code", "energy_above_hull_meV_per_atom": 0, "magnetic_order": "antiferromagnetic"}, "notes_on_the_results": {"notes": ["The remaining notes are on the crystal's structure and ground state.", "The crystal's relaxation began in space group P-3m1 with 5 atoms in the primitive cell, and didn't keep that symmetry."]}, "run_times": {"this_property": ["Our DFT code, r²SCAN+U+rVV10 single point with Bader charges (10 atoms, 480 k-points, spin-polarised): 19 s on 16 vCPUs (AMD EPYC)."]}}